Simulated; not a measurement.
{"formula": "PrMnGeO5", "space_group": "P-1", "property": "band gap and magnetic moments under pressure", "method": {"name": "r²SCAN+U (U = 1.7 eV on Mn), from cells of slightly less and more volume with the shape and atoms relaxed, at 0 K", "program": "our DFT code", "known_error": "In our tests of r²SCAN on nine mostly stiff crystals without moments, the gap's dE/d ln V was on average 1.0 eV from the measured one and its dE/dP 7 meV per GPa, though a soft crystal's error per GPa can be many times that, and those tests say nothing of a magnet's slopes; none of those tests used our PAW files with 4f in the core."}, "notes": ["The remaining notes are on the crystal's structure and ground state.", "Pr is calculated as trivalent, with its 4f electrons held in the core, so their moment and levels are left out. Its PAW file is pslibrary's, regenerated with an added f projector that was set by agreement with VASP.", "Pr's filled 4f level can really lie above the anions' bands, and narrow the gap greatly.", "In our tests on oxides, the gap in r²SCAN with a U missed measured ones by 0.5 eV on average, and was about as often too wide as too narrow.", "r²SCAN+U can choose the wrong magnetic order, or give one to a crystal that really has none."], "caution": "Some of these results are doubtful; see the notes after them.", "values": {"gap_slope_with_pressure_meV_per_GPa": null, "gap_slope_with_log_volume_eV": null, "least_direct_gap_slope_with_log_volume_eV": null, "log_moment_slope_with_log_volume": 0.2, "hydrostatic_bulk_modulus_GPa": 129}, "structure": {"cell": {"a": 5.68, "b": 5.749, "c": 6.968, "alpha": 106.29, "beta": 99.29, "gamma": 107.34}, "sites": [["Pr", "2i", 0.3498, 0.6898, 0.2202], ["Mn", "1a", 0, 0, 0], ["Mn", "1b", 0, 0, 0.5], ["Ge", "2i", 0.3033, 0.662, 0.7333], ["O", "2i", 0.0632, 0.6709, 0.8655], ["O", "2i", 0.0624, 0.9151, 0.238], ["O", "2i", 0.2675, 0.3497, 0.577], ["O", "2i", 0.3241, 0.8662, 0.5891], ["O", "2i", 0.4234, 0.258, 0.0621]], "relaxed_in": "r²SCAN+U (U = 1.7 eV on Mn)", "starting_structure": "a calculated one from the Materials Project"}, "ground_state": {"method": "r²SCAN+U", "program": "our DFT code", "energy_above_hull_meV_per_atom": 0, "band_gap_eV": 1.51, "magnetic_order_without_4f_moments": "antiferromagnetic"}, "notes_on_the_results": {"notes": ["With 2% less and more volume (steps of 0.02 in ln V), and the shape and atoms relaxed, in the same magnetic order, the pressure changes by +2.69 and −2.47 GPa, which is a bulk modulus of 129 GPa. Each 1% of volume changes a by 0.37%, b by 0.25% and c by 0.33%, and the angles too.", "The r²SCAN+U gap changes by −14 meV when squeezed and by −3 meV when stretched. Those make no single slope. The squeezed side alone gives a dE/d ln V of 0.70 eV and the stretched side −0.17, and neither counts as a result.", "The least direct gap changes by +12 meV when squeezed and by −33 meV when stretched. Those make no single slope. The squeezed side alone gives a dE/d ln V of −0.61 eV and the stretched side −1.64, and neither counts as a result.", "The integral of the spin density's size, which is 0.52 μB per atom, changes by −0.38% when squeezed and by +0.41% when stretched, so d ln m/d ln V is 0.20."]}, "run_times": {"this_property": ["Our DFT code, r²SCAN+U relaxation in a fixed cell, 9 runs (32 atoms, 120 k-points, spin-polarised): from 1.8 min (2 steps) to 3.5 min (5 steps) on 16 vCPUs (AMD EPYC), summing to 26 min.", "Our DFT code, r²SCAN+U single point with band energies, 3 runs (32 atoms, 120 k-points, bands at 78 k-points, spin-polarised): 53 to 75 s each on 16 vCPUs (AMD EPYC), summing to 3.2 min.", "Together these used 7.8 vCPU-hours."]}}